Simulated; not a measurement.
{"formula": "Sm4N2S3", "space_group": "C2/m", "property": "band gap under pressure", "method": {"name": "r²SCAN, from cells of slightly less and more volume with the shape and atoms relaxed, at 0 K", "program": "our DFT code", "known_error": "In our tests of r²SCAN on nine mostly stiff crystals without moments, the gap's dE/d ln V was on average 1.0 eV from the measured one and its dE/dP 7 meV per GPa, though a soft crystal's error per GPa can be many times that; none of those tests used our PAW files with 4f in the core."}, "notes": ["With 4f held in the core, the band edges are those of the other electrons, and the real crystal may have a 4f level between them.", "The remaining notes are on the crystal's structure and ground state.", "Sm is calculated as trivalent, with its 4f electrons held in the core, so their moment and levels are left out. Its PAW file is pslibrary's, regenerated with an added f projector that was set by agreement with VASP.", "Sm's empty 4f level may really lie below the conduction band, and narrow the gap.", "The gap in r²SCAN is typically 20 to 30% too narrow, by our tests."], "caution": "The crystal's structure or ground state is in some doubt; see the notes after the results.", "structure": {"cell": {"a": 13.246, "b": 3.927, "c": 10.137, "beta": 128.82}, "sites": [["Sm", "4i", 0.2439, 0, 0.3529], ["Sm", "4i", 0.4367, 0, 0.1441], ["N", "4i", 0.3543, 0, 0.6397], ["S", "2a", 0, 0, 0], ["S", "4i", 0.1698, 0, 0.781]], "relaxed_in": "r²SCAN", "starting_structure": "a measured one from the Crystallography Open Database"}, "values": {"gap_slope_with_pressure_meV_per_GPa": -42.3, "gap_slope_with_log_volume_eV": 3.25, "least_direct_gap_slope_with_log_volume_eV": 3.58, "hydrostatic_bulk_modulus_GPa": 76.9}, "ground_state": {"method": "r²SCAN", "program": "our DFT code", "energy_above_hull_meV_per_atom": 0, "band_gap_eV": 1.56, "magnetic_order_without_4f_moments": "none"}, "notes_on_the_results": {"notes": ["With 2% less and more volume (steps of 0.02 in ln V), and the shape and atoms relaxed, the pressure changes by +1.58 and −1.50 GPa, which is a bulk modulus of 76.9 GPa. Each 1% of volume changes a by 0.36%, b by 0.25% and c by 0.20%, and the angles too.", "The r²SCAN gap changes by −64 meV when squeezed and by +66 meV when stretched, so dE/d ln V is 3.25 eV and dE/dP is −42.3 meV per GPa.", "The least direct gap changes by −70 meV when squeezed and by +73 meV when stretched, so its dE/d ln V is 3.58 eV and its dE/dP is −46.5 meV per GPa.", "The remaining notes are on the crystal's structure and ground state.", "Learned potentials relaxed some other structures of this formula and put them higher, and DFT didn't calculate them, so one may still be lower."]}, "run_times": {"this_property": ["Our DFT code, r²SCAN relaxation in a fixed cell, 9 runs (9 atoms, 180 k-points): from 10 s (3 steps) to 20 s (5 steps) on 16 vCPUs (AMD EPYC), summing to 2.2 min.", "Our DFT code, r²SCAN single point with band energies, 3 runs (9 atoms, 48 k-points, bands at 62 k-points): 11 s each on 4 vCPUs (AMD EPYC), summing to 33 s.", "Together these used 38 vCPU-minutes."]}}